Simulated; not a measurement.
{"formula": "Y2AuIn8", "space_group": "P4/mmm", "property": "relaxed structure and formation energy", "method": {"name": "r²SCAN", "program": "dft", "known_error": "On alloys and other crystals with few anions or none in our tests, it missed measured formation enthalpies by 0.05 eV per atom and volumes by 1.5% on average. Its competing phases and elements may have used any of our builds. Put on one zero, their energies agreed within 0.13 meV per atom in nine of ten, but about one magnetic run in fifty ended in another state."}, "notes": ["A learned potential took the relaxation's first steps, and DFT finished it. No distortion of lower symmetry was looked for, except any that an order of spins or orbitals brings, so the crystal may be unstable against one.", "The values with spin–orbit coupling rest on a further run, with no atom moved. All the others leave it out.", "The hull is built from a list of measured and predicted phases of these elements, in the same method. Most of those were relaxed by a learned potential and then loosely by DFT, which in a few left the potential's cell as it was.", "In our tests the cohesive energies of 22 transition metals missed by 0.4 eV per atom on average, and a compound carries its elements' errors in proportion.", "The states at the Fermi level are averaged over about 0.1 eV.", "A label such as In1 counts that element's sites, in the structure's order.", "The formation energy is relative to hcp Y (ferromagnetic in r²SCAN, unlike the real metal; the moments lower that metal by about 40 meV per Y atom), fcc Au and tetragonal In.", "Our list of phases has no other structure of this formula, so none was compared."], "values": {"formation_energy_eV_per_atom": -0.426, "energy_above_hull_meV_per_atom": 43, "cohesive_energy_eV_per_atom": 3.23, "band_gap_eV": 0.0, "states_at_fermi_level_per_eV_per_atom": 0.38, "unenhanced_sommerfeld_coefficient_mJ_per_K2_per_mol_of_atoms": 0.89, "density_g_per_cm3": 7.96, "volume_Å3_per_atom": 24.51, "magnetic_order": "none", "formation_energy_with_spin_orbit_eV_per_atom": -0.433, "band_gap_with_spin_orbit_eV": 0.0, "states_at_fermi_level_with_spin_orbit_per_eV_per_atom": 0.37, "dimensions_of_bonding": 3, "is_polar": false, "nearest_neighbours_Å": {"Au–In": 2.84, "In–In": 3.17, "Y–In": 3.24}, "neighbours": {"Y": "12 In (4 at 3.24, 4 at 3.26 and 4 at 3.34 Å)", "Au": "8 In at 2.84 Å [cube]", "In1": "4 Y at 3.26 Å and 8 In (4 at 3.28 and 4 at 3.34 Å) [cuboctahedron]", "In2": "8 In (4 at 3.21 and 4 at 3.28 Å) and 4 Y at 3.34 Å [cuboctahedron]", "In3": "2 Au at 2.84 Å (112° apart), 7 In (1 at 3.17, 2 at 3.21 and 4 at 3.34 Å) and 2 Y at 3.24 Å"}, "shortest_distances_of_other_pairs_Å": {"Y–Au": 3.8}, "lowest_mixture_of_other_formulas": [{"formula": "YIn3", "space_group": "Pm-3m", "share_of_atoms": 0.727, "formation_energy_eV_per_atom": -0.528, "structure_is_from": "the Materials Project"}, {"formula": "AuIn2", "space_group": "Fm-3m", "share_of_atoms": 0.273, "formation_energy_eV_per_atom": -0.312, "structure_is_from": "the Materials Project"}], "energy_above_that_mixture_meV_per_atom": 43}, "structure": {"cell": {"a": 4.725, "c": 12.076}, "sites": [["Y", "2g", 0, 0, 0.3145], ["Au", "1a", 0, 0, 0], ["In", "2e", 0, 0.5, 0.5], ["In", "2h", 0.5, 0.5, 0.3113], ["In", "4i", 0, 0.5, 0.1312]], "relaxed_in": "r²SCAN", "before_relaxation": {"source": "a calculated one from the Alexandria database", "space_group": "P4/mmm", "cell": {"a": 4.747, "c": 12.235}, "sites": [["Y", "2g", 0, 0, 0.3124], ["Au", "1a", 0, 0, 0], ["In", "2e", 0, 0.5, 0.5], ["In", "2h", 0.5, 0.5, 0.3124], ["In", "4i", 0, 0.5, 0.1324]]}}, "notes_on_the_results": {"notes": ["No lower state came from starting with parallel or opposed spins."]}, "run_times": {"relaxation_and_ground_state": ["The learned potential PET-MAD, first guess at the structure, which DFT may not use (11 atoms): 22 s on 4 vCPUs (Intel Xeon).", "r²SCAN single point, 6 runs (11 atoms): from 10 s (32 k-points, spin-polarised) to 19 s (128 k-points, spin-polarised, light settings) on 4 vCPUs (AMD EPYC), summing to 86 s.", "r²SCAN single point, 4 runs (22 atoms, 64 k-points, spin-polarised, light settings): 7 to 13 s each on 16 vCPUs (AMD EPYC), summing to 44 s.", "r²SCAN relaxation (11 atoms, 144 k-points, 4 steps): 6 s on 16 vCPUs (AMD EPYC).", "r²SCAN single point with band energies (11 atoms, 196 k-points, bands at 104 k-points): 12 s on 16 vCPUs (AMD EPYC).", "r²SCAN single point with density of states (11 atoms, 72 k-points, 576-point k-mesh for the density of states): 26 s on 4 vCPUs (AMD EPYC).", "r²SCAN+SOC single point with density of states (11 atoms, 72 k-points, 576-point k-mesh for the density of states): 20 s on 16 vCPUs (AMD EPYC).", "Together these used 31 vCPU-minutes."]}}